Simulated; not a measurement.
{"series": "Guests in Co, on the host's site", "what_changes": "the guest", "about": "These values are gathered from the members' own records, and the series may have further members that aren't given here. A pair of members is compared in the methods that have both. The methods disagree on it if two put it in opposite orders, each by more than any stated margin, and it's otherwise too close to tell if one is within that margin. Signs are counted likewise. A percentage is null where the mean size is within the margin. Agreement between methods doesn't show that they're right.", "quantities": [{"quantity": "the solution energy from the guest's element, with the replaced atom going to its own pure element, in eV", "methods_and_checks": ["The other methods are single points. These solution energies haven't been checked against measurements."], "members": [{"member": "Li"}, {"member": "Be"}, {"member": "Na"}, {"member": "Si"}, {"member": "K"}, {"member": "Ca"}, {"member": "Sc"}, {"member": "Ti"}, {"member": "Fe"}, {"member": "Ni"}, {"member": "Cu"}, {"member": "Y"}, {"member": "Mo"}, {"member": "Ru"}, {"member": "Rh"}, {"member": "Ag"}, {"member": "Cd"}, {"member": "Sb"}, {"member": "La"}, {"member": "Hf"}, {"member": "W"}, {"member": "Os"}, {"member": "Ir"}, {"member": "Bi"}]}, {"quantity": "the migration barrier of the guest and a vacancy as a pair, along the easiest direction, in eV", "methods_and_checks": ["The other methods are single points. In metals, solutes' activation energies by vacancies were on average 6% off the measured ones, and their differences 74%. That misses our mark for the differences."], "members": [{"member": "Li"}, {"member": "Be"}, {"member": "Na"}, {"member": "Si"}, {"member": "K"}, {"member": "Ca"}, {"member": "Sc"}, {"member": "Ti"}, {"member": "Fe"}, {"member": "Co (the host's own)"}, {"member": "Ni"}, {"member": "Cu"}, {"member": "Y"}, {"member": "Mo"}, {"member": "Ru"}, {"member": "Rh"}, {"member": "Ag"}, {"member": "Cd"}, {"member": "Sb"}, {"member": "La"}, {"member": "Hf"}, {"member": "W"}, {"member": "Os"}, {"member": "Ir"}, {"member": "Bi"}]}, {"quantity": "the activation energy with equilibrium vacancies, in eV", "methods_and_checks": ["The other methods are single points. In metals, solutes' activation energies by vacancies were on average 6% off the measured ones, and their differences 74%. That misses our mark for the differences."], "members": [{"member": "Li"}, {"member": "Be"}, {"member": "Na"}, {"member": "Si"}, {"member": "K"}, {"member": "Ca"}, {"member": "Sc"}, {"member": "Ti"}, {"member": "Fe"}, {"member": "Co (the host's own)"}, {"member": "Ni"}, {"member": "Cu"}, {"member": "Y"}, {"member": "Mo"}, {"member": "Ru"}, {"member": "Rh"}, {"member": "Ag"}, {"member": "Cd"}, {"member": "Sb"}, {"member": "La"}, {"member": "Hf"}, {"member": "W"}, {"member": "Os"}, {"member": "Ir"}, {"member": "Bi"}]}, {"quantity": "the binding energy of the lowest pair of the guest and a vacancy, positive where they attract, in eV", "methods_and_checks": ["The other methods are single points. In metals, solutes' activation energies by vacancies were on average 6% off the measured ones, and their differences 74%. That misses our mark for the differences."], "members": [{"member": "Li"}, {"member": "Be"}, {"member": "Na"}, {"member": "Si"}, {"member": "K"}, {"member": "Ca"}, {"member": "Sc"}, {"member": "Ti"}, {"member": "Fe"}, {"member": "Ni"}, {"member": "Cu"}, {"member": "Y"}, {"member": "Mo"}, {"member": "Ru"}, {"member": "Rh"}, {"member": "Ag"}, {"member": "Cd"}, {"member": "Sb"}, {"member": "La"}, {"member": "Hf"}, {"member": "W"}, {"member": "Os"}, {"member": "Ir"}, {"member": "Bi"}]}]}